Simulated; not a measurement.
{"formula": "Ba4CrTa3O12", "space_group": "Im-3m", "property": "orbital make-up of the electronic states", "method": {"name": "r²SCAN+U (U = 1 eV on Cr), with Löwdin's projections of the states", "program": "our DFT code", "known_error": "In our tests on eleven compounds of Cr to Ni, VASP's U, which acts on other orbitals than our DFT code's, gave the d states 1 to 9 points more of the valence edge, in one made the lowest empty state another band's, and moved the d states' centre up by up to 0.4 eV and the anion's p down by up to 0.6 in the five where those were compared, while another choice of orbitals often changes a share by 10 to 60% of itself."}, "notes": ["Our DFT code projects the states on free atoms' orbitals, made orthogonal by Löwdin's method, and our own script averages over energy, so counts and shares are approximate.", "A shell's centre is the mean energy of the middle 80% of its filled states, over all its element's atoms, and its marks are the means around their 10% and 90% points. Its count includes its share of the bonds, so a formally empty shell has one too.", "What a shell has below the lowest energy that is counted, as in the 2s bands of N, O and F, is left out, so its count can be short.", "Energies are from the Fermi level, and states are counted down to −12 eV, or −17 for Ba 5p. A shell may have gaps between its marks, so its centre is a mean and needn't be a level. Weight in a distant band can pull a mark far out, and the centre too.", "The U lowers the filled states of the shell that it acts on and raises the empty ones, so these figures depend on its size.", "Densities of states are of both spins, and are converged to about 5%, except beside narrow peaks and in dips. Those at the Fermi level are averaged over about 0.1 eV, so beside a steep edge they take in its tail.", "The rest of the states lies in shells that aren't named, such as most elements' outer s, or in no orbital, as between the atoms. Most metals' empty p shells aren't projected on, so their neighbours' counts and shares take in part of that weight.", "The empty d shell of Ba is projected on for the shares, and not for the counts.", "The d shell of Ba is wide enough to take in part of the neighbours' states, so its weight at the Fermi level can be too high.", "These states are calculated without spin–orbit coupling, which would split Ba 5p and Ta 5d.", "The remaining notes are on the crystal's structure and ground state.", "r²SCAN+U can choose the wrong magnetic order, or give one to a crystal that really has none."], "caution": "The crystal's structure or ground state is in some doubt; see the notes after the results.", "values": {"filled_shells": {"Ba 5p": {"electrons_per_atom": 5.9, "centre_eV": -14.14, "lower_mark_eV": -14.5, "upper_mark_eV": -12.4}, "Cr 3d": {"electrons_per_atom": 4.1, "centre_eV": -4.71, "lower_mark_eV": -7.1, "upper_mark_eV": -2.7}, "Ta 5d": {"electrons_per_atom": 2.6, "centre_eV": -6.23, "lower_mark_eV": -8.6, "upper_mark_eV": -0.4}, "O 2p": {"electrons_per_atom": 5.0, "centre_eV": -5.98, "lower_mark_eV": -8.0, "upper_mark_eV": -4.4}}, "states_at_the_fermi_level_per_eV_per_atom": 0.18, "mean_states_per_eV_per_atom_in_ranges_from_the_fermi_level": {"−1.5 to 0 eV": 0.067, "−0.3 to 0 eV": 0.15, "0 to 0.3 eV": 0.19, "0 to 1.5 eV": 0.4}, "shares_at_the_fermi_level_percent": {"Ta 5d": 72, "O 2p": 17, "Cr 3d": 5, "Ba 5d": 4, "the rest": 2}, "states_at_the_fermi_level_per_eV_per_atom_of_its_element": {"Ba 5d": 0.038, "Cr 3d": 0.16, "Ta 5d": 0.85, "O 2p": 0.051}}, "structure": {"cell": {"a": 8.132}, "sites": [["Ba", "8c", 0.25, 0.25, 0.25], ["Cr", "2a", 0, 0, 0], ["Ta", "6b", 0, 0.5, 0.5], ["O", "12d", 0.25, 0, 0.5], ["O", "12e", 0.2524, 0, 0]], "relaxed_in": "r²SCAN+U (U = 1 eV on Cr)", "starting_structure": "a calculated one from the Alexandria database"}, "ground_state": {"method": "r²SCAN+U", "program": "our DFT code", "energy_above_hull_meV_per_atom": 65, "magnetic_order": "ferromagnetic"}, "notes_on_the_results": {"notes": ["Within 1.5 eV of the Fermi level the density of states, per eV and atom and averaged over about 0.1 eV, is highest (0.81) at the upper end of that range. Unaveraged, it is under 0.002, as in a gap or a very light band, from about −3.12 to −1.02 eV.", "The remaining notes are on the crystal's structure and ground state.", "The lowest calculated mixture of competing phases rests on the fitted energy of Cr, with which that metal's compounds are usually off by 0.1 eV for each of its atoms, and seldom by over 0.3. Alloys and other metal-rich compounds of Cr are left out in r²SCAN+U, and one of them might lower the mixture.", "The electrons with a U may settle in several states, and this is the lowest that a search found in this cell.", "The ground state's Fermi level lies about 1.0 eV above a gap of about 2.1 eV, with 2 electrons between them for every 20 atoms.", "The crystal comes out as a metal with its U, which suits insulators: a U favours moments, and an order of charges or orbitals that would open a gap can be missed."]}, "run_times": {"this_property": ["Our DFT code, r²SCAN+U single point with density of states, 2 runs (20 atoms, 6×6×6 k-mesh, 12×12×12 k-mesh for the density of states, spin-polarised): 65 to 67 s each on 16 vCPUs (Intel Xeon).", "Of these, the runs added for the analysis of the shells (methods run: r²SCAN+U) used 17 vCPU-minutes.", "Of these, the runs added for the analysis of the Fermi level (methods run: r²SCAN+U) used 18 vCPU-minutes.", "A calculation may also rest on runs that weren't added for it."]}}